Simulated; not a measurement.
{"formula": "YF3", "space_group": "P6_3/m", "property": "band gap", "method": {"name": "HSE06, without phonons or spin–orbit coupling, but for the values that name the coupling", "program": "dft"}, "structure": {"cell": {"a": 5.872, "c": 3.576}, "sites": [["Y", "2c", "1/3", "2/3", 0.25], ["F", "6h", 0.4053, 0.0855, 0.25]], "relaxed_in": "r²SCAN", "starting_structure": "a calculated one from the Open Quantum Materials Database"}, "values": {"band_gap_eV": 10.43, "gap_type": "indirect", "valence_top_at": "M", "conduction_bottom_at": "Γ", "least_direct_gap_eV": 10.62, "least_direct_gap_at": "Γ", "band_gap_with_spin_orbit_eV": 10.43}, "ground_state": {"method": "r²SCAN", "program": "dft", "energy_above_hull_meV_per_atom": 18, "band_gap_eV": 8.91, "magnetic_order": "none"}, "notes_on_the_results": {"notes": ["Spin–orbit coupling doesn't change the gap in r²SCAN on this structure, and so is taken not to change HSE06's.", "The remaining notes are on the crystal's structure and ground state.", "The crystal lies 18 meV per atom above another structure of this formula, a measured one (COD 4124705) in space group Pnma."], "on_the_method": {"known_error": "In our tests on 19 halides to which it gave over 6 eV, HSE06 was 2 eV narrower than the measured gap on average."}}, "run_times": {"this_property": ["HSE06 single point with band energies (8 atoms, 96 k-points, bands at 3 k-points): 10 s on 16 vCPUs (AMD EPYC).", "r²SCAN+SOC single point with band energies (8 atoms, 112 k-points, with a search for the band edges over many further k-points): 6 s on 16 vCPUs (AMD EPYC).", "Together these used 4.3 vCPU-minutes.", "Of these, the runs added for a study of the band edges with spin–orbit coupling (methods run: r²SCAN+SOC) used 96 vCPU-seconds.", "A calculation may also rest on runs that weren't added for it."]}}